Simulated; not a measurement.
{"formula": "ZrMn3P2", "space_group": "C2/m", "property": "electric field gradients and quadrupole couplings", "method": {"name": "r²SCAN", "program": "dft", "known_error": "In our tests on 74 crystals, none a known magnet or with a U, 83 quadrupole couplings lay typically 10% from the measured ones, but small ones can be far off, and in four salts with nearly degenerate d orbitals Fe's Mössbauer splittings were mostly 1.6 to 3 times too large."}, "notes": ["The gradients are for atoms at rest. Vzz is the tensor's principal value of largest size. A coupling is the size of eQVzz/h, for the isotope's tabulated quadrupole moment Q (Stone, IAEA, INDC(NDS)-0833, 2021). A site's number counts its element's sites in the structure's order.", "The gradients are those of the magnetic state, whose order, uneven filling of the orbitals or slight distortion can give a site a gradient or an asymmetry that the structure's symmetry forbids. Where it makes a site's atoms differ, the largest is given. An NQR line leaves out the hyperfine field of that order, which would split it.", "The remaining notes are on the crystal's structure and ground state.", "r²SCAN can give a metal moments that are too large, or that the real one lacks, and can choose the wrong order."], "values": {"sites": {"Zr1": {"Vzz_1e21_V_per_m2": 8.66, "asymmetry": 0.28, "isotope": "91Zr", "quadrupole_coupling_size_MHz": 36.8, "highest_NQR_line_MHz": 10.9}, "Zr2": {"Vzz_1e21_V_per_m2": -2.04, "asymmetry": 0.6, "isotope": "91Zr", "quadrupole_coupling_size_MHz": 8.69, "highest_NQR_line_MHz": 2.46}, "Mn1": {"Vzz_1e21_V_per_m2": 6.15, "asymmetry": 0.05, "Vzz_axis": "at 78° to its shortest bond (to P)", "isotope": "55Mn", "quadrupole_coupling_size_MHz": 49.1, "highest_NQR_line_MHz": 14.7}, "Mn2": {"Vzz_1e21_V_per_m2": -4.11, "asymmetry": 0.4, "Vzz_axis": "at 79° to its shortest bond (to P)", "isotope": "55Mn", "quadrupole_coupling_size_MHz": 32.8, "highest_NQR_line_MHz": 9.56}, "Mn3": {"Vzz_1e21_V_per_m2": -2.84, "asymmetry": 0.32, "Vzz_axis": "towards a neighbouring P", "isotope": "55Mn", "quadrupole_coupling_size_MHz": 22.7, "highest_NQR_line_MHz": 6.67}, "Mn4": {"Vzz_1e21_V_per_m2": 1.09, "asymmetry": 0.42, "Vzz_axis": "along b", "isotope": "55Mn", "quadrupole_coupling_size_MHz": 8.67, "highest_NQR_line_MHz": 2.52}, "Mn5": {"Vzz_1e21_V_per_m2": 2.61, "asymmetry": 0.08, "Vzz_axis": "towards a neighbouring P", "isotope": "55Mn", "quadrupole_coupling_size_MHz": 20.8, "highest_NQR_line_MHz": 6.25}, "P1": {"Vzz_1e21_V_per_m2": 2.64, "asymmetry": 0.07}, "P2": {"Vzz_1e21_V_per_m2": -2.29, "asymmetry": 0.2}, "P3": {"Vzz_1e21_V_per_m2": 2.26, "asymmetry": 0.04}}}, "structure": {"cell": {"a": 15.359, "b": 3.556, "c": 9.332, "beta": 106.53}, "sites": [["Zr", "2a", 0, 0, 0], ["Zr", "4i", 0.1511, 0, 0.6991], ["Mn", "2d", 0, 0.5, 0.5], ["Mn", "4i", 0.0449, 0, 0.3477], ["Mn", "4i", 0.2139, 0, 0.4006], ["Mn", "4i", 0.3211, 0, 0.0296], ["Mn", "4i", 0.38, 0, 0.7874], ["P", "4i", 0.2028, 0, 0.1482], ["P", "4i", 0.3596, 0, 0.5278], ["P", "4i", 0.4595, 0, 0.2086]], "relaxed_in": "r²SCAN", "starting_structure": "a calculated one from the Alexandria database"}, "ground_state": {"method": "r²SCAN", "program": "dft", "energy_above_hull_meV_per_atom": 68, "magnetic_order": "ferrimagnetic"}, "notes_on_the_results": {"notes": ["By Löwdin's projections, Mn1's d orbitals hold 5.93 electrons, and dxy + dx²−y² − (dxz + dyz)/2 − dz² is +0.08, with z along the axis of Vzz; Mn2's d orbitals hold 5.93 electrons, and dxy + dx²−y² − (dxz + dyz)/2 − dz² is −0.12, with z along the axis of Vzz; Mn3's d orbitals hold 6.03 electrons, and dxy + dx²−y² − (dxz + dyz)/2 − dz² is −0.02, with z along the axis of Vzz. These counts move charge from anions to cations, so they compare only between sites with like neighbours, and to about 0.03 electron. A positive imbalance makes Vzz more positive, but uneven p orbitals, which aren't counted, often outweigh it.", "At Zr1, Zr2, P1, P2 and P3, a coarser mesh of k-points may change the gradient by up to a quarter, or by 0.04 × 10²¹ V/m² where it is small."]}, "run_times": {"this_property": ["r²SCAN single point with electric field gradients, 2 runs (18 atoms, spin-polarised): 94 s (432 k-points) and 4.1 min (960 k-points) on 16 vCPUs (Intel Xeon).", "r²SCAN single point (18 atoms, 432 k-points, spin-polarised): 56 s on 16 vCPUs (AMD EPYC).", "Together these used 1.8 vCPU-hours."]}}